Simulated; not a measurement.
{"formula": "CuP3O9", "space_group": "P2_12_12_1", "property": "magnetic ground state among collinear orders", "method": {"name": "r²SCAN", "program": "dft", "known_error": "On insulators without a U in our tests, it told rightly whether a magnet has a net moment or is an antiferromagnet in 124 of 135, missed measured ordered moments by 0.4 μB on average, and gave an order to 9 of 22 that really have none. Its competing phases and elements may have used any of our builds. Put on one zero, their energies agreed within 0.13 meV per atom in nine of ten, but about one magnetic run in fifty ended in another state."}, "notes": ["The moments are spins alone, and a site's is that within a sphere whose radius is about 0.4 of its atom's shortest bond.", "A label such as O2 counts that element's sites, in the structure's order."], "caution": "Some of these results are doubtful; see the notes after them.", "structure": {"cell": {"a": 8.318, "b": 8.291, "c": 8.839}, "sites": [["Cu", "4a", 0.1524, 0.1258, 0.1149], ["P", "4a", 0.021, 0.3155, 0.8328], ["P", "4a", 0.187, 0.469, 0.306], ["P", "4a", 0.2003, 0.8201, 0.9212], ["O", "4a", 0.0415, 0.7662, 0.8319], ["O", "4a", 0.0786, 0.6041, 0.3499], ["O", "4a", 0.1161, 0.8824, 0.5776], ["O", "4a", 0.1118, 0.1777, 0.8996], ["O", "4a", 0.1394, 0.4556, 0.7824], ["O", "4a", 0.1516, 0.3659, 0.1702], ["O", "4a", 0.1552, 0.8885, 0.0716], ["O", "4a", 0.1919, 0.0788, 0.324], ["O", "4a", 0.219, 0.3526, 0.4492]], "relaxed_in": "r²SCAN", "starting_structure": "a calculated one from the Materials Project"}, "values": {"magnetic_order": "ferromagnetic", "kind_of_order_is_decided_in_this_method": false, "net_moment_μB_per_formula_unit": 2.0, "magnetisation_T": 0.15, "site_moments_μB": {"Cu": 1.12, "O2": 0.11, "O3": 0.1, "O4": 0.08, "O6": 0.1, "O7": 0.13, "O8": 0.13}, "list_of_orders": [{"order": "parallel spins", "energy_meV_per_magnetic_atom": 0}, {"order": "spins opposed in half of the Cu–Cu pairs at 5.07 Å, half at 5.15 Å and none at 5.41 Å", "energy_meV_per_magnetic_atom": 0.5}, {"order": "spins opposed in all of the Cu–Cu pairs at 5.07 Å, all at 5.15 Å and none at 5.41 Å", "energy_meV_per_magnetic_atom": 0.9}, {"order": "spins opposed in all of the Cu–Cu pairs at 5.07 Å, half at 5.15 Å and half at 5.41 Å", "energy_meV_per_magnetic_atom": 1.8}]}, "ground_state": {"method": "r²SCAN", "program": "dft", "energy_above_hull_meV_per_atom": 31}, "notes_on_the_results": {"notes": ["By their coarse meshes of k-points, the list's energies can be several meV off.", "The magnetic order is undecided, since the lowest states are too close to rank with confidence. One of them has opposed spins and no net moment, and the values are for another.", "This is the lowest state found from 12 collinear starts. The list's distances and energies, per Cu, are from rougher runs with fewer k-points, on the structure relaxed from parallel spins. With the full k-points, and relaxed only where that promised a gain, the best other state lies 0.5 meV per Cu higher. The gap depends on the order: in r²SCAN and on the same k-points, another state, with opposed spins and no net moment, has a gap that is 0.10 eV wider. The list leaves out further states, from +2.0 up.", "Without a U, the gap in r²SCAN of a compound with moments on an open d shell can be several times too narrow."]}}